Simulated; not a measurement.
{"film": "CoSi", "face": "CoSi(100)", "precursor": "Co(CO)3(NO)", "co_reactants": ["SiH2Cl2"], "about": "A calculated cycle of thermal atomic layer deposition (ALD), in growth on one face of the film itself, so it says nothing of nucleation on another material. Its values are calculated, and use a measurement only where they say so. The precursor and the process may never have been tried, and volatility wasn't calculated. * marks an adsorbed species, (g) a gas and (s) a solid. Formulas show which atoms are joined, and no multiple bonds.", "caveat": "In rev-vdW-DF2's tests of this slab with Cl, CO and an adatom, a finer k-mesh than the energies' moved an energy of adsorption by up to 0.008 eV (0.5%), a wider cell (where the site was the same) by 0.005 eV (0.3%), and more held layers by 0.01 eV (0.7%), where the percentages are of those energies' mean size. The clean slab has no moment in rev-vdW-DF2, but r²SCAN+rVV10 has a magnetic state that is 20 meV an atom lower, which isn't used.", "series": ["Thermal ALD on CoSi(100) with SiH2Cl2, in which the metal's precursor changes", "Thermal ALD on CoSi(100) from Co(CO)3(NO), in which the co-reactant changes", "Thermal ALD from Co(CO)3(NO) and SiH2Cl2, in which the film or its face changes"], "conditions": "Co(CO)3(NO) at 10 Pa for 2 s, then SiH2Cl2 at 100 Pa for 10 s, each followed by 5 s in vacuum.", "method": {"slab": "The slab was cut from the crystal at rev-vdW-DF2's lattice (a = 4.419 Å), and is 7.5 Å thick, with its lowest 50% of atoms held and Co and Si outermost. In rev-vdW-DF2 it had the lowest surface energy, by only 1 to 3%, of 29 endings of 6 low-index faces that aren't polar, each in its smallest cell, at chemical potentials midway between those of the film's equilibria with its two neighbouring solids.", "dft": "Plane-wave PAW DFT in our DFT code. Each adsorbed fragment and each step was calculated alone on a slab about 11 to 14 Å wide. Learned potentials proposed poses and paths, and rev-vdW-DF2 gave the structures and the adsorbates' harmonic vibrations. r²SCAN+rVV10, optB88-vdW and RPBE are single points on those. optB88-vdW is close kin to rev-vdW-DF2, so their agreement shows little. RPBE has no dispersion, and can leave a molecule unbound on those structures, which acts as a false barrier to its landing, so its kinetics means little for bulky precursors. r²SCAN+rVV10 would make this slab a magnet, so for states with a moment it ran without spin, and rev-vdW-DF2's change with spin was added. ", "network": "The steps were listed by rule: the loss of each ligand, the scissions of small fragments, chosen transfers of H and of ligands, and the ways to volatile products. A step outside that list may be faster. A metal complex or silane that any of our cycles doses is taken only in the pose in which it lands, even where a step makes it on the face. Some have a form that is lower by 0.2 to about 2 eV, so such a step can be far too slow. No step here joins C* to C2*, which can matter. ", "rates": "Harmonic transition-state theory, on the adsorbates' own modes less a saddle's lowest, with those under 50 cm⁻¹ raised to that, and ideal gases with their full entropy. There's no tunnelling, and equivalent paths count once. Diffusion and a molecule's landing in its adsorbed state are assumed to have no barrier. An atom joins or leaves a solid, with no barrier, as a bare adatom. On a flat face a lone one usually lies well above the solid, so the last ligand may leave more easily at a real step or island. A metal atom can also do so with one of the face's O, as at a kink, and in a further run with one halogen. Either can give etching, which may or may not be real. Where DFT's layers of a compound film's own elements, or of Al or Zn, gather into islands, atoms also pass straight between those and the solids, which can speed etching as well as growth, though a step's values are a lone adatom's. Other atoms first have to leave theirs.", "simulation": "Our own mean-field rate equations, with 15 sites a nm² and nothing fitted to measurements, ran from the clean face for up to 100 cycles. Residues can go on building up for thousands, so even a growth that isn't marked as still changing may later fall, or stop. By-products never return, one with a metal, Si or B but no C or H leaves no faster than its vapour pressure in that functional allows (where it isn't also a reactant, and the calculated solids and 100 Pa of O2 can make it up; RPBE's is often many powers of ten above the others', and can give false etching), and the face keeps its structure. In a cycle, residues stay on top and block the face, and a solid that their chemical potentials favour is only noted. The precursor was also run by itself, on the steps that all its cycles on this face share, and once more with its metal's carbides, nitrides, oxides and phosphides free to grow and one atomic layer of the film within reach. Any carbon of its own can also become graphite, with no barrier, in a third such run, and in no other. In those three its own O, and its N except on a nitride, are crowded as its other fragments are. No other solid has a surface of its own, so the model can miss the growth of an oxide that ends a real window. The cycles ended sooner only where they repeated exactly, or were very slow to integrate. Any others are marked as still changing if their deposit varied by over 5% plus 0.005 atoms a nm² in the last 30, unless they swing. A swing's mean can depend on the time steps. The metal and each calculated compound of the film's two elements can grow, with no barrier to nucleation or to mixing, though a bare metal atom reaches a compound only through its pure solid, and one atomic layer of the earlier film can react in each cycle, or in the whole of a reactant's run by itself. Many windows rest on that depth. Si or B that nothing takes up stays adsorbed, so its dose limits itself by assumption. Bare foreign adatoms that are under 1e-20 a site name no solid, unless the face also holds islands of them, or bare carbon chains.", "crowding": "A fragment's binding weakens as in DFT's layers of it, or of one with the same two or more atoms other than H, and steeply beyond the densest, which a small cell can make too sharp for a large ligand. Any other, and NH3, is raised by the layer's spreading pressure times its van der Waals footprint, and if it's volatile by at most its binding. Any attraction in DFT's layers is left out, unless single atoms gather into islands. A gas with a calculated vapour pressure counts as volatile above 1e-4 Pa, a sharp switch that can itself start or stop the growth. Only this cycle's own layers lend their curves, so another cycle on this face may crowd the same fragment differently. A molecule that may lie on top of the layer takes almost no room, so one that evaporates slowly can pile up past a layer. A metal complex's saddle is raised as its reactants are, and any other by the mean of its two sides. There are no hydrogen bonds between unlike species, so NH3 and H2O are hindered too much. In 5678 of our rev-vdW-DF2 calculations of a fragment or a saddle in a layer of another, made after this rule was chosen, the mean rise was 0.52 eV, and 0.80 eV by this rule, whose mean error was 0.50 eV (77% of the rises' mean size). 40% of those layers were of O, CO, Cl or F, and 75% on pure metals. A full layer can jam, since a step's products need their whole size in it, which can give a false lack of growth. Growth can be very sensitive to those sizes: making one residue 7% smaller cut one cycle's a hundredfold, and giving fragments that differ only in H their own sizes, in place of one, moved some onsets by over 200 K, in several functionals alike. The model also assumes that H crowds only H, that bare metal atoms crowd only each other, that a co-reactant's own O, N, halogen, Si, B, Al or Zn species crowd only each other (but for O beside a halide or oxide precursor), and that all the rest crowd each other. In DFT's layers those groups do crowd each other. The assumption stands in for a real layer's defects and for reactions on top of it, so the groups' amounts can add up to more than a real face holds. One further run has a single group."}, "checks_against_measurements": ["This model missed our pass mark against published processes (70% of each outcome right, and temperatures within 50 K, better than guessing their median and 75% in order). So did an earlier version, whose cases guided its changes. It ran at its own doses, on flat faces, and is fitted to no case, but wasn't built blind to any. Growth counted, self-limited or not, at any temperature that the paper tried, unless one foreign solid stayed favoured. The figures are rev-vdW-DF2's. Its new cases are too few for a pass. Of 6 processes that grew the metal, it grew it in 3, but all of those are just old cases with one more dose. In 6 that grew an oxide or a nitride, it grew no metal, but nothing else either. For 7 precursors, its temperatures of decomposition were a mean 219 K from the published ones (42% of the absolute temperature; +162 K with its sign), or 120 K (23%; +40 K) if their carbon can become graphite, against 85 K for guessing their median. Many of the published ones are only upper bounds, and one is disputed. On the old cases, which are no test of the changes, it grew the metal in 19 of the 24 that did (RPBE in 4, and rev-vdW-DF2 in 2 if every adsorbate crowds every other), and wrongly in 3 of the 11 that didn't. It was off by 78 K (16%; +58 K) in 18 lowest reported temperatures of growth, against 47 K for guessing, and by 267 K (50%; +255 K) in 8 of decomposition, or 126 K (24%; +37 K) with graphite, against 86 K. Temperatures outside 50 to 650 °C count as those ends, and without graphite 9 of the 15 precursors didn't decompose below 650 °C. Most of the processes that grew the metal burn the ligands of Ru, Rh or Ir, and none confirms the model's growth from a chloride, or of a silicide or an aluminide.", "Against the tabulated enthalpies of 26 whole reactions of 12 precursors (halides, carbonyls and RuO₄), for each molecule of precursor, the mean absolute error was 1.57 eV (47% of the mean size) in rev-vdW-DF2, 1.59 (47%) in r²SCAN+rVV10, 1.94 (57%) in optB88-vdW and 1.76 (52%) in RPBE. Every one was too far uphill in every method, so the methods' spread doesn't show this error. VASP repeated three of them in all but RPBE, and was a further 0.05 to 0.36 eV uphill (2% to 13% of the error). In rev-vdW-DF2, 93 differences between them of over 0.3 eV (5.1 on average) were 15% off, and 95% had the right sign. So rev-vdW-DF2 missed our pass mark (0.5 eV and 15%). For 3 that burn two precursors' ligands, the mean absolute error was 5.53 eV (8.9% of the mean size) in rev-vdW-DF2, 4.46 (7.1%) in r²SCAN+rVV10, 5.67 (9.1%) in optB88-vdW and 4.88 (7.8%) in RPBE. So rev-vdW-DF2 missed our pass mark (the same).", "Against 15 barriers of small molecules on Ru, Rh, Ir and NiAl, derived from measurements (three are those of functionals that match molecular beams, one of them RPBE), the mean absolute error was 0.41 eV (46% of the mean size) in rev-vdW-DF2, 0.50 (55%) in r²SCAN+rVV10, 0.35 (39%) in optB88-vdW and 0.16 (18%) in RPBE. On average rev-vdW-DF2 put the 7 from the gas 0.56 eV (77%) too low, the 5 splittings on the surface 0.29 eV (31%) too low and the 3 recombinations 0.28 eV (22%) too high. In rev-vdW-DF2, 29 differences between them of over 0.2 eV (0.87 on average) were 58% off, and 86% had the right sign. So rev-vdW-DF2 missed our pass mark (0.2 eV and 25%, with differences under 50% off and 85% right in sign). RPBE met it. Trends between faces are barely tested. No measured case had a halogen, a precursor or a large ligand, or was on Mo or a silicide.", "Against 9 binding energies of H, O and small molecules on Ru, Rh and Ir, derived from measurements, the mean absolute error was 0.33 eV (29% of the mean size) in rev-vdW-DF2, 0.49 (43%) in r²SCAN+rVV10, 0.33 (29%) in optB88-vdW and 0.29 (25%) in RPBE. In rev-vdW-DF2, all of them were too strong. RPBE's error is mostly that of NH₃ and two alkanes, which it binds too weakly or not at all. In rev-vdW-DF2, 7 differences between them of over 0.2 eV (0.61 on average) were 25% off, and 100% had the right sign. So rev-vdW-DF2 missed our pass mark (0.2 eV and 25%, with differences under 50% off and 85% right in sign). Trends between faces are barely tested. No measured case had a halogen, a precursor or a large ligand, or was on Mo or a compound."], "this_network": {"fragments": 68, "steps": {"with a saddle": 92, "with no saddle on their lowest proposed path": 5, "with an estimated top": 3, "dropped, since a fragment of theirs falls apart by itself": 1}, "layers": 22}, "how_steps_are_given": "All are for the bare face, and count from reactants that lie apart, so crowding changes them. A rate is the constant times each reactant's coverage, and a landing's is for one site at its dose's pressure. The bonds and the prefactor are rev-vdW-DF2's, and the prefactor goes with the electronic barrier at 300 °C. The lists of fastest steps rank only scissions, chosen transfers and desorption, and not additions or most other reverse steps, which may be faster.", "cycle": {"simulation": "rev-vdW-DF2's at 225 °C", "outcome": "self-limited growth, off the film's composition, with solid SiO2 favoured; a dose converts or removes nearly all of the main solid within reach, so the amounts may depend on that assumed depth", "its last cycle's balance for each Co atom, to two figures, without traces but with side reactions, which an endless supply of gas can make huge": "Co(CO)3(NO)(g) + 47 SiH2Cl2(g) → CoSi2(s) + 4 SiHCl3(g) + 41 SiCl2(g) + 3 CO(g) + 45 H2(g) + 0.82 NO(g) + 0.15 NH3(g) + 0.17 H2O(g)", "route": "One closed route along that cycle's net flows, for one unit of CoSi2. Others run beside it, so its net reaction needn't be the balance.", "net": {"reaction": "Co(CO)3(NO)(g) + 6 SiH2Cl2(g) → CoSi2(s) + 4 SiHCl3(g) + 3 CO(g) + 4 H2(g) + NO(g)", "electronic energy, and free energy at 200, 300 and 400 °C with each gas at 1 bar, in eV": {"rev-vdW-DF2": [1.94, -1.07, -1.62, -2.17], "r²SCAN+rVV10": [1.83, -1.18, -1.73, -2.28], "optB88-vdW": [2.18, -0.83, -1.38, -1.93], "RPBE": [2.25, -0.75, -1.3, -1.86]}, "agreement": "The functionals agree on the sign at 300 °C, where they differ by up to 0.43 eV, or 29% of its mean size.", "by_other_methods": {"about": "Enthalpy at 298 K, partly from measurement. The gases and the solid's free atoms are in each method, in Gaussians, with rev-vdW-DF2's vibrations. It has no spin–orbit coupling, whose lowering of a heavy atom would put deposition further downhill. No rate or simulation uses it. Against the tabulated enthalpies of 12 reductions of gaseous halides and oxides by H₂, the mean absolute error was 0.46 eV (20% of the mean size) in ωB97M-V, 0.55 (23%) in ωB97M(2) and 0.35 (15%) in CCSD(T). So ωB97M-V missed our pass mark (0.5 eV and 15%). On the 26 reactions by which the slabs' methods were checked, the mean absolute error was 0.72 eV (21% of the mean size) in ωB97M-V, 0.85 (25%) in ωB97M(2) and 0.32 (9.4%) in CCSD(T). On the 3 that burn ligands, the mean absolute error was 1.68 eV (2.7% of the mean size) in ωB97M-V, 1.68 (2.7%) in ωB97M(2) and 0.32 (2.1%) in CCSD(T) (on the 1 that gave a value). No scored case had Rh or Ir. The double hybrid ωB97M(2) can break down on Ni and Co complexes: it gives 4.0 eV for Ni(CO)4 → Ni + 4 CO, over twice CCSD(T)'s 1.9. No scored case had Co.", "enthalpy_at_25_°C_eV": {"ωB97M-V": -1.38, "ωB97M(2)": 2.34}}}, "doses": [{"dose": "Co(CO)3(NO)", "sum": "Co(CO)3(NO)(g) + Si* → CoSi(s) + 3 CO(g) + NO(g)", "steps": [{"step": "Co(CO)3(NO)(g) → Co(CO)3(NO)*", "rev-vdW-DF2": [-1.92, 0.0, 3.8, 3.7, 3.7], "r²SCAN+rVV10": [-2.33, 0.0, 3.8, 3.7, 3.7], "optB88-vdW": [-1.93, 0.0, 3.8, 3.7, 3.7], "RPBE": [-0.34, 0.0, 0.9, 0.4, 0.2]}, {"step": "Co(CO)3(NO)* → Co(CO)2(NO)* + CO*", "note": "Its top isn't a converged saddle, but is held where a learned potential's was.", "rev-vdW-DF2": [-2.05, 0.0, 13.0, 13.1, 13.1], "r²SCAN+rVV10": [-2.02, 0.0, 13.0, 13.1, 13.1], "optB88-vdW": [-1.99, 0.0, 13.0, 13.1, 13.1], "RPBE": [-2.31, 0.0, 13.0, 13.1, 13.1], "log10_prefactor": 13.1}, {"step": "Co(CO)2(NO)* → Co(CO)(NO)* + CO*", "rev-vdW-DF2": [-0.51, 0.1, 11.8, 12.0, 12.1], "r²SCAN+rVV10": [-0.61, 0.08, 12.0, 12.1, 12.3], "optB88-vdW": [-0.52, 0.1, 11.8, 12.0, 12.1], "RPBE": [-0.57, 0.07, 12.1, 12.2, 12.3], "bonds_at_the_saddle": "Co–C 2.35 Å", "log10_prefactor": 12.9}, {"step": "Co(CO)(NO)* → Co(NO)* + CO*", "rev-vdW-DF2": [0.1, 0.39, 9.2, 10.0, 10.5], "r²SCAN+rVV10": [0.08, 0.45, 8.6, 9.4, 10.0], "optB88-vdW": [0.12, 0.4, 9.2, 9.9, 10.4], "RPBE": [0.1, 0.3, 10.3, 10.8, 11.2], "bonds_at_the_saddle": "Co–C 3.05 Å", "log10_prefactor": 13.4}, {"step": "Co(NO)* → Co* + NO*", "rev-vdW-DF2": [0.57, 0.75, 4.9, 6.3, 7.2], "r²SCAN+rVV10": [0.69, 0.84, 3.9, 5.5, 6.6], "optB88-vdW": [0.56, 0.72, 5.2, 6.5, 7.4], "RPBE": [0.36, 0.66, 5.8, 7.0, 7.9], "bonds_at_the_saddle": "Co–O 2.57 Å", "log10_prefactor": 12.8}, {"step": "CO* → CO(g)", "times": "3", "rev-vdW-DF2": [2.08, 2.08, -5.6, -1.9, 0.6], "r²SCAN+rVV10": [2.26, 2.26, -7.5, -3.5, -0.7], "optB88-vdW": [2.04, 2.04, -5.2, -1.6, 0.9], "RPBE": [1.72, 1.72, -1.7, 1.3, 3.4], "log10_prefactor": 16.4}, {"step": "NO* → NO(g)", "rev-vdW-DF2": [2.54, 2.54, -10.1, -5.6, -2.5], "r²SCAN+rVV10": [2.53, 2.53, -10.1, -5.6, -2.4], "optB88-vdW": [2.47, 2.47, -9.5, -5.1, -2.0], "RPBE": [2.09, 2.09, -5.4, -1.7, 0.9], "log10_prefactor": 16.7}, {"step": "Co* → Co(s)", "note": "r²SCAN+rVV10's energy is left out, since the adatom's borrowed change with spin wouldn't cancel against the solid's own. That functional's simulation still uses it.", "reaction_energy_eV": {"rev-vdW-DF2": -1.12, "optB88-vdW": -1.08, "RPBE": -0.96}}, {"step": "1/2 Co(s) + Si* → 1/2 CoSi2(s)", "times": "2", "reaction_energy_eV": {"rev-vdW-DF2": -0.59, "r²SCAN+rVV10": -0.55, "optB88-vdW": -0.58, "RPBE": -0.57}}, {"step": "CoSi2(s) → CoSi(s) + Si*", "reaction_energy_eV": {"rev-vdW-DF2": 0.09, "r²SCAN+rVV10": 0.16, "optB88-vdW": 0.17, "RPBE": 0.09}}]}, {"dose": "SiH2Cl2", "sum": "CoSi(s) + 6 SiH2Cl2(g) → CoSi2(s) + 4 SiHCl3(g) + 4 H2(g) + Si*", "steps": [{"step": "SiH2Cl2(g) → SiH2Cl2*", "times": "6", "rev-vdW-DF2": [-1.66, 0.0, 4.9, 4.9, 4.8], "r²SCAN+rVV10": [-1.88, 0.0, 4.9, 4.9, 4.8], "optB88-vdW": [-1.6, 0.0, 4.9, 4.9, 4.8], "RPBE": [-0.72, 0.0, 4.9, 4.9, 4.8]}, {"step": "SiH2Cl2* → SiHCl2* + H*", "times": "6", "rev-vdW-DF2": [-0.08, 0.3, 10.6, 11.1, 11.4], "r²SCAN+rVV10": [-0.15, 0.34, 10.2, 10.8, 11.2], "optB88-vdW": [0.06, 0.33, 10.3, 10.8, 11.2], "RPBE": [0.02, 0.32, 10.4, 10.9, 11.3], "bonds_at_the_saddle": "Si–H 2.65 Å", "log10_prefactor": 13.7}, {"step": "SiHCl2* → SiCl2* + H*", "times": "6", "rev-vdW-DF2": [0.27, 0.27, 10.7, 11.2, 11.6], "r²SCAN+rVV10": [0.32, 0.32, 10.1, 10.7, 11.2], "optB88-vdW": [0.25, 0.25, 10.8, 11.3, 11.7], "RPBE": [0.26, 0.26, 10.8, 11.3, 11.7], "bonds_at_the_saddle": "Si–H 2.22 Å", "log10_prefactor": 13.6}, {"step": "SiCl2* → SiCl* + Cl*", "times": "2", "rev-vdW-DF2": [-0.06, 0.23, 10.1, 10.5, 10.8], "r²SCAN+rVV10": [0.01, 0.23, 10.1, 10.5, 10.8], "optB88-vdW": [-0.06, 0.22, 10.2, 10.6, 10.9], "RPBE": [-0.01, 0.19, 10.5, 10.8, 11.1], "bonds_at_the_saddle": "Cl–Si 3.58 Å", "log10_prefactor": 12.5}, {"step": "SiCl* → Cl* + Si*", "times": "2", "rev-vdW-DF2": [0.03, 0.09, 11.6, 11.8, 11.9], "r²SCAN+rVV10": [-0.03, 0.1, 11.5, 11.7, 11.8], "optB88-vdW": [0.04, 0.09, 11.7, 11.8, 11.9], "RPBE": [-0.03, 0.09, 11.7, 11.8, 11.9], "bonds_at_the_saddle": "Si–Cl 3.07 Å", "log10_prefactor": 12.6}, {"step": "SiCl2* + Cl* → SiCl3*", "times": "4", "rev-vdW-DF2": [-0.05, 0.07, 12.1, 12.2, 12.3], "r²SCAN+rVV10": [0.08, 0.17, 11.0, 11.3, 11.5], "optB88-vdW": [-0.19, 0.0, 13.0, 13.1, 13.1], "RPBE": [-0.22, 0.0, 13.0, 13.1, 13.1], "bonds_at_the_saddle": "Cl–Si 2.69 Å", "log10_prefactor": 12.8}, {"step": "SiCl3* + H* → SiHCl3*", "times": "4", "note": "In DFT further bonds parted beyond its top.", "rev-vdW-DF2": [7.7, 8.7, 9.3], "r²SCAN+rVV10": [0.49, 0.49, 7.4, 8.4, 9.2], "optB88-vdW": [0.45, 0.6, 6.5, 7.6, 8.4], "RPBE": [0.65, 0.68, 5.5, 6.8, 7.7], "bonds_at_the_saddle": "Si–H 2.49 Å", "log10_prefactor": 12.8}, {"step": "SiHCl3* → SiHCl3(g)", "times": "4", "rev-vdW-DF2": [4.6, 6.6, 8.0], "r²SCAN+rVV10": [1.27, 1.27, 3.8, 6.0, 7.5], "optB88-vdW": [1.19, 1.19, 4.6, 6.6, 8.0], "RPBE": [-0.01, 0.0, 13.0, 13.1, 13.1], "log10_prefactor": 17.1}, {"step": "CoSi(s) + Si* → CoSi2(s)", "reaction_energy_eV": {"rev-vdW-DF2": -0.09, "r²SCAN+rVV10": -0.16, "optB88-vdW": -0.17, "RPBE": -0.09}}, {"step": "2 H* → H2*", "times": "4", "rev-vdW-DF2": [-0.21, 0.22, 11.6, 12.0, 12.3], "r²SCAN+rVV10": [-0.26, 0.16, 12.2, 12.5, 12.7], "optB88-vdW": [-0.2, 0.26, 11.1, 11.6, 11.9], "RPBE": [-0.21, 0.26, 11.1, 11.6, 11.9], "bonds_at_the_saddle": "H–H 1.97 Å", "log10_prefactor": 13.9}, {"step": "H2* → H2(g)", "times": "4", "rev-vdW-DF2": [0.66, 0.66, 8.5, 9.6, 10.3], "r²SCAN+rVV10": [0.83, 0.83, 6.6, 8.0, 9.0], "optB88-vdW": [0.59, 0.59, 9.2, 10.2, 10.8], "RPBE": [0.44, 0.44, 10.8, 11.5, 11.9], "log10_prefactor": 15.3}]}]}, "competing_reactions": {"fastest_steps_of_each_reactant_and_ligand": {"Co(CO)3(NO)*": [{"step": "Co(CO)3(NO)* → Co(CO)3* + NO*", "note": "Its top isn't a converged saddle, but is held where a learned potential's was.", "rev-vdW-DF2": [-1.47, 0.0, 13.0, 13.1, 13.1], "r²SCAN+rVV10": [-1.44, 0.0, 13.0, 13.1, 13.1], "optB88-vdW": [-1.39, 0.0, 13.0, 13.1, 13.1], "RPBE": [-1.76, 0.0, 13.0, 13.1, 13.1], "log10_prefactor": 13.1}, {"step": "Co(CO)3(NO)* → Co(CO)2(NO)* + CO*", "values": "as above"}, {"step": "Co(CO)3(NO)* → Co(CO)3(NO)(g)", "rev-vdW-DF2": [1.92, 1.92, -1.0, 2.5, 4.9], "r²SCAN+rVV10": [2.33, 2.33, -5.4, -1.1, 1.8], "optB88-vdW": [1.93, 1.93, -1.1, 2.3, 4.8], "RPBE": [0.34, 0.34, 13.0, 13.1, 13.1], "log10_prefactor": 19.3}], "SiH2Cl2*": [{"step": "SiH2Cl2* → SiHCl2* + H*", "values": "as above"}, {"step": "SiH2Cl2* → SiH2Cl* + Cl*", "rev-vdW-DF2": [-0.2, 0.42, 8.5, 9.3, 9.9], "r²SCAN+rVV10": [-0.28, 8.1, 9.0, 9.6], "optB88-vdW": [-0.08, 0.41, 8.7, 9.4, 10.0], "RPBE": [-0.05, 0.38, 9.0, 9.7, 10.2], "bonds_at_the_saddle": "Si–Cl 2.92 Å", "log10_prefactor": 13.0}, {"step": "SiH2Cl2* → SiH2Cl2(g)", "rev-vdW-DF2": [1.66, 1.66, -0.3, 2.7, 4.7], "r²SCAN+rVV10": [1.88, 1.88, -2.5, 0.8, 3.2], "optB88-vdW": [1.6, 1.6, 0.4, 3.2, 5.2], "RPBE": [0.72, 0.72, 9.8, 11.0, 11.8], "log10_prefactor": 17.3}], "CO*": [{"step": "CO* → CO(g)", "values": "as above"}, {"step": "CO* → C* + O*", "rev-vdW-DF2": [1.45, 2.74, -16.5, -11.6, -8.1], "r²SCAN+rVV10": [1.52, 2.84, -17.6, -12.5, -8.9], "optB88-vdW": [1.36, 2.79, -17.1, -12.0, -8.5], "RPBE": [2.04, 3.03, -19.7, -14.2, -10.3], "bonds_at_the_saddle": "C–O 1.86 Å", "log10_prefactor": 12.5}], "NO*": [{"step": "NO* → N* + O*", "rev-vdW-DF2": [-1.33, 0.94, 2.4, 4.0, 5.2], "r²SCAN+rVV10": [-1.61, 0.88, 3.0, 4.5, 5.6], "optB88-vdW": [-1.51, 0.87, 3.1, 4.6, 5.7], "RPBE": [-0.88, 1.24, -0.8, 1.4, 2.9], "bonds_at_the_saddle": "N–O 1.62 Å", "log10_prefactor": 12.3}, {"step": "NO* → NO(g)", "values": "as above"}]}, "the_precursor_alone": {"about": "One dose and purge of the precursor on the clean face at 400 °C, in rev-vdW-DF2's simulation.", "gases_given_off_less_taken_up_per_nm2": {"CO(g)": 100, "Co(CO)3(NO)(g)": -34, "NO(g)": 20, "N2(g)": 6.7, "CO2(g)": 1.1}, "left_on_each_nm2": {"O*": 12, "Co*": 0.12}, "one_of_its_routes": "Co(CO)3(NO)(g) → Co(s) + 3 CO(g) + NO(g)", "steps": [{"step": "Co(CO)3(NO)(g) → Co(CO)3(NO)*", "values": "as above"}, {"step": "Co(CO)3(NO)* → Co(CO)2(NO)* + CO*", "values": "as above"}, {"step": "Co(CO)2(NO)* → Co(CO)(NO)* + CO*", "values": "as above"}, {"step": "Co(CO)(NO)* → Co(NO)* + CO*", "values": "as above"}, {"step": "Co(NO)* → Co* + NO*", "values": "as above"}, {"step": "CO* → CO(g)", "times": "3", "values": "as above"}, {"step": "NO* → NO(g)", "values": "as above"}, {"step": "Co* → Co(s)", "values": "as above"}]}, "by_thermodynamics": {"about": "Each reactant's most favourable overall reaction by itself or with the film, whatever its rate, among the calculated solids and this network's gases, by rev-vdW-DF2's free energy at 300 °C.", "Co(CO)3(NO)": {"reaction": "13/2 CoSi(s) + Co(CO)3(NO)(g) → 15/4 Co2Si(s) + 1/4 Si3N4(s) + 2 SiO2(s) + 3 C(s)", "electronic energy, and free energy at 200, 300 and 400 °C with each gas at 1 bar, in eV": {"rev-vdW-DF2": [-11.88, -10.16, -9.83, -9.49], "r²SCAN+rVV10": [-13.62, -11.89, -11.56, -11.22], "optB88-vdW": [-12.88, -11.16, -10.83, -10.49], "RPBE": [-9.12, -7.4, -7.07, -6.73]}, "agreement": "The functionals agree on the sign at 300 °C, where they differ by up to 4.49 eV, or 46% of its mean size."}, "SiH2Cl2": {"reaction": "1/2 CoSi(s) + SiH2Cl2(g) → 1/2 CoSi2(s) + 1/2 SiCl4(g) + H2(g)", "electronic energy, and free energy at 200, 300 and 400 °C with each gas at 1 bar, in eV": {"rev-vdW-DF2": [-0.19, -0.37, -0.4, -0.44], "r²SCAN+rVV10": [-0.21, -0.4, -0.43], "optB88-vdW": [-0.14, -0.33, -0.36, -0.39], "RPBE": [-0.03, -0.21, -0.24, -0.27]}}}, "decomposition_in_the_gas": {"method": "Single points in Gaussian bases in our DFT code, on PBE0-D3(BJ) structures, for the single steps that a search with the learned potential OrbMol-v2 found likeliest. Saddles have transition-state theory's rates, and bonds that break without one a ceiling, from rejoining at every collision. The rates are for 10 Pa of the vapour in 100 Pa of N2, and are forward ones alone, so less is lost where the products rejoin. Surfaces, chains and routes of several steps aren't counted, and can be far faster. Against 5 measured rates of silanes' and aluminium alkyls' eliminations at high pressure, the rates were off by a mean factor of 18.1 in ωB97M-V, 19.8 in PBE0-D3(BJ) and 86.0 in r²SCAN-D4. As free-energy barriers, in ωB97M-V, 8 differences between them of over 0.2 eV (0.68 on average) were 29% off, and 100% had the right sign. So ωB97M-V missed our pass mark (tenfold, with differences under 50% off and 85% right in sign). No transition metal's rate was checked, nor the slowing at low pressure. These rates aren't in the simulation.", "Co(CO)3(NO)": {"fastest_at_400_°C": "Co(CO)3(NO) → Co(CO)2(NO) + CO", "doubts": ["Some of these results are doubtful; see the notes after them."], "log10 of a ceiling on the calculated channels' forward rate per second at 200, 300 and 400 °C": {"ωB97M-V": [3.1, 4.5, 5.4], "PBE0-D3(BJ)": [1.3, 3.2, 4.4], "r²SCAN-D4": [-2.5, 0.6, 2.5], "ωB97M(2)": [-10.8, -5.6, -2.1]}, "notes_on_the_results": {"doubts": ["The energy of Co(CO)3(NO) → Co(CO)2(NO) + CO by ωB97M(2) lies 78 kJ/mol outside the other functionals' 125 to 198 (all electronic). Either side may be wrong.", "CCSD(T)'s energy of Co(CO)3(NO) → Co(CO)2(NO) + CO isn't given, as its restricted orbitals can't hold opposed spins."]}}, "SiH2Cl2": {"fastest_at_400_°C": "SiH2Cl2 → SiHCl + HCl", "log10 of the calculated channels' forward rate per second at 200, 300 and 400 °C": {"ωB97M-V": [-18.9, -13.3, -9.4], "PBE0-D3(BJ)": [-17.4, -12.1, -8.4], "r²SCAN-D4": [-18.2, -12.7, -8.9], "ωB97M(2)": [-19.7, -14.0, -10.0], "CCSD(T)": [-19.3, -13.6, -9.7]}}}}, "simulated_growth": {"about": "Simulated every 25 °C. Growth is the metal's atoms a nm² in the last cycle, and counts from 0.15. That deposit may then still be changing, by tenfold or more. What one reactant deposits otherwise is named at about that share, and etching is a net loss of the metal. Such rates assume an endless supply of gas. Self-limited growth needn't be saturated, since the cycle may clear the residues that stop a reactant by itself. A window is where growth is self-limited, the metal's share of the deposit is within 9 at.% of the film's, the precursor doesn't go on depositing with its residues, and no foreign solid is named. One is named only if it's favoured at the end of every dose (in unlimited growth, of the precursor's), among the elements and the incomplete set of compounds, nearly all binary, that were calculated. The face also has to hold over one atom a nm² of each of its foreign elements, even if only in whole ligands, so a solid may be favoured within a window too. Of several, the one that gains most for each of its atoms is named, though another may be more stable. Where the cycles swing, and no solid passes that test in all of them, one that passes it in over half of them is named. Here the precursor by itself gets up to 2,900 s, which end in up to 600 doses of 2 s. Wherever growth passed those tests as self-limited, up to five cycles were also run with the precursor's dose 100 times as long, and likewise with that of any co-reactant with Al or Zn. The precursor's part of a deposit is its metal, and that co-reactant's is all the rest. Unless that part was then under 4.5 atoms a nm², or under 7.5 times the usual growth, whole runs followed with the dose 10 and 100 times as long, and one that swings gives its mean. A rise from one length to the next is steep if each usual dose's length adds over 0.15 atoms a nm², and over a quarter of the usual growth. Growth doesn't count as self-limited where that part passes 45 atoms a nm² (80 for the precursor on a metal, with a co-reactant of Si or B, or with one of Al or Zn where the precursor alone deposits under 0.15) with or after a steep rise, even if it then levels off. Where the hundredfold dose gave under 45, but over 13.5 and over 22.5 times the usual growth, a dose 1,000 times as long was run too, which counts only if its own rise is steep. All those runs start from the clean face, which a longer dose can poison sooner, so a rise can be missed. The amounts are given up to 400 °C, and not for the further runs. All four functionals put every checked deposition from a halide, a carbonyl or RuO4 too far uphill, by about half of its enthalpy's mean size, so a lack of growth, or etching, may be false even where they agree.", "doubt": "Any metal from the precursor by itself grows at this compound face's rates, though it would soon cover the face, so such growth may be false. The precursor's carbon has no sink in the model's main runs, so any that stays shuts the face, and limits the growth by assumption. A lack of deposition by the precursor alone, or a window's upper end, is therefore no sign that it's stable. Only bare C atoms and chains become graphite, so any other fragments can jam the face, and delay that by over 100 K. Growth counts as self-limited at 225 °C in rev-vdW-DF2; 350 to 425 °C in optB88-vdW, but may not be saturated, since at up to 100 K less the deposit rises steeply with a longer dose. At 150 °C in optB88-vdW the cycles don't settle, but swing, and their mean is given. Such swings need the model's uniform layer, and may not be real. Near or below the simulated amounts of N* and O*, DFT's layers rebuild the face or react, so their saturation is unsure, and a real face may go on reacting.", "rev-vdW-DF2": {"outcomes": {"50 to 150 °C": "no growth of CoSi, with solid Si3N4 favoured", "175 °C": "self-limited growth, off the film's composition, with solid Si3N4 favoured", "200 °C": "growth, off the film's composition, with solid SiO2 favoured; a dose converts or removes nearly all of the main solid within reach, so the amounts may depend on that assumed depth; the deposit rises steeply with a longer dose of Co(CO)3(NO), to several layers", "225 °C": "self-limited growth, off the film's composition, with solid SiO2 favoured; a dose converts or removes nearly all of the main solid within reach, so the amounts may depend on that assumed depth", "250 to 275 °C": "growth, off the film's composition, with solid SiO2 favoured; a dose converts or removes nearly all of the main solid within reach, so the amounts may depend on that assumed depth; the deposit rises steeply with a longer dose of Co(CO)3(NO), to several layers", "300 to 600 °C": "unlimited growth, off the film's composition, with solid SiO2 favoured; a dose converts or removes nearly all of the main solid within reach, so the amounts may depend on that assumed depth", "625 to 650 °C": "unlimited growth, off the film's composition, with solid SiO2 favoured; a dose converts or removes nearly all of the main solid within reach, so the amounts may depend on that assumed depth; the precursor by itself deposits more if its residues can form CoN (which is unstable to its elements at 300 °C, and so stands for an impure film)"}, "°C": [100, 150, 250, 300, 350, 400], "Co in a cycle": [0, 0.14, 11, 19, 30, 35, 33], "Si in a cycle": [0, 0.27, 23, 38, 61, 70, 65], "Co from the precursor alone, with no sink for its carbon": [0, 0, 0.0068, 0.53, 1.5, 2.2, 2.9], "the same if its residues can form solids": [0, 0.0092, 0.42, 1.5, 2.2, 2.9], "Co from the precursor alone, if its residues can form solids, and its carbon graphite, with no barrier": [0, 0.0092, 0.41, 1.5, 2.2, 2.9], "atoms a nm² in a cycle with longer doses of Co(CO)3(NO)": {"200 °C": {"times as long": [1, 10, 100], "Co": [11, 61, 240], "Si": [23, 120, 470]}, "225 °C": {"times as long": [1, 10, 100], "Co": [20, 60, 260], "Si": [39, 120, 520]}, "250 °C": {"times as long": [1, 10, 100], "Co": [19, 82, 300], "Si": [38, 160, 600]}, "275 °C": {"times as long": [1, 10, 100], "Co": [24, 94, 280], "Si": [48, 190, 560]}}, "still_changing_in_the_last_cycle": "125 °C", "earlier_cycles_that_did_grow_where_the_last_doesn't,_if_ten_or_more": {"125 °C": 36, "150 °C": 56}, "C left in broken ligands by its first dose": [0, 0, 0, 0, 0, 0, 0], "at_150_°C_where_the_cycles_give_no_growth": {"left_on_each_nm2": {"N*": 11, "Si*": 11, "O*": 1.5, "SiCl*": 1.5}, "most_limiting_step": "2 N* → N2*, in the dose and purge of Co(CO)3(NO). Its barrier on the bare face is 1.71 eV. Made ten times faster both ways, it raises the growth a few cycles later from 0.14 to 0.44, the most of 17 tried that pile up no residue."}}, "r²SCAN+rVV10": {"outcomes": {"50 to 175 °C": "no growth of CoSi, with solid Si3N4 favoured", "200 °C": "no growth of CoSi, with solid Si3N4 favoured; the precursor by itself deposits more if its residues can form Co3O4", "225 °C": "self-limited growth, off the film's composition, with solid Si3N4 favoured; the precursor by itself deposits more if its residues can form Co3O4", "250 °C": "growth, off the film's composition, with solid Si3N4 favoured; the deposit rises steeply with a longer dose of Co(CO)3(NO), to several layers; the precursor by itself deposits more if its residues can form CoN (which is unstable to its elements at 300 °C, and so stands for an impure film)", "275 to 575 °C": "unlimited growth, off the film's composition, with solid SiO2 favoured; a dose converts or removes nearly all of the main solid within reach, so the amounts may depend on that assumed depth; the precursor by itself deposits more if its residues can form CoN (which is unstable to its elements at 300 °C, and so stands for an impure film)", "600 to 650 °C": "unlimited growth, off the film's composition, with solid SiO2 favoured; a dose converts or removes nearly all of the main solid within reach, so the amounts may depend on that assumed depth; the precursor by itself deposits more if its residues can form CoO"}, "°C": [100, 150, 250, 300, 350, 400], "Co in a cycle": [0, 0.013, 0.072, 0.63, 110, 160], "Si in a cycle": [0, 0.026, 0.14, 1.3, 220, 330], "Co from the precursor alone, with no sink for its carbon": [0, 0, 0.02, 0.022, 0.1, 12, 15], "the same if its residues can form solids": [0, 0, 0.49], "Co from the precursor alone, if its residues can form solids, and its carbon graphite, with no barrier": [0, 0, 0.49], "atoms a nm² in a cycle with longer doses of Co(CO)3(NO)": {"225 °C": {"times as long": [1, 10, 100], "Co": [0.19, 0.56, 2.2], "Si": [0.39, 1.1, 4.5]}, "250 °C": {"times as long": [1, 10, 100], "Co": [0.63, 59, 1200], "Si": [1.3, 120, 2400]}}, "earlier_cycles_that_did_grow_where_the_last_doesn't,_if_ten_or_more": {"175 °C": 12}, "C left in broken ligands by its first dose": [0, 0, 0, 0, 0, 0, 0], "at_200_°C_where_the_cycles_give_no_growth": {"left_on_each_nm2": {"Si*": 11, "N*": 7.2, "O*": 5.5, "SiCl*": 1.1}, "most_limiting_step": "2 N* → N2*, in the dose and purge of Co(CO)3(NO). Its barrier on the bare face is 1.98 eV. Made ten times faster both ways, it raises the growth a few cycles later from 0.072 to 0.18, the most of 18 tried that pile up no residue."}}, "optB88-vdW": {"outcomes": {"50 to 75 °C": "no growth of CoSi, with solid Si3N4 favoured", "100 to 150 °C": "no growth of CoSi, with solid SiO2 favoured", "175 to 200 °C": "no growth of CoSi, with solid Si3N4 favoured; the precursor by itself deposits more if its residues can form CoN (which is unstable to its elements at 300 °C, and so stands for an impure film)", "225 °C": "self-limited growth, off the film's composition, with solid Si3N4 favoured; the precursor by itself deposits more if its residues can form CoN (which is unstable to its elements at 300 °C, and so stands for an impure film)", "250 °C": "self-limited growth, off the film's composition, with solid Si3N4 favoured", "275 °C": "growth, off the film's composition, with solid Si3N4 favoured; the deposit rises steeply with a longer dose of Co(CO)3(NO), to several layers", "300 °C": "growth, off the film's composition, with solid Si3N4 favoured; a dose converts or removes nearly all of the main solid within reach, so the amounts may depend on that assumed depth; the deposit rises steeply with a longer dose of Co(CO)3(NO), to several layers", "325 °C": "growth, off the film's composition, with solid SiO2 favoured; a dose converts or removes nearly all of the main solid within reach, so the amounts may depend on that assumed depth; the deposit rises steeply with a longer dose of Co(CO)3(NO), to several layers", "350 to 650 °C": "self-limited growth, off the film's composition, with solid SiO2 favoured; a dose converts or removes nearly all of the main solid within reach, so the amounts may depend on that assumed depth"}, "°C": [100, 150, 250, 300, 350, 400], "Co in a cycle": [0, 0.016, 0.13, 4.8, 12, 22, 27], "Si in a cycle": [0, 0.032, 0.26, 9.6, 24, 45, 54], "Co from the precursor alone, with no sink for its carbon": [0, 0.0059, 0, 0.023, 0.17, 0.32, 0.39], "the same if its residues can form solids": [0, 0.0092, 1.4, 1.1, 0.87, 0.74, 0.66], "Co from the precursor alone, if its residues can form solids, and its carbon graphite, with no barrier": [0, 0.0092, 1.4, 1.1, 0.87, 0.74, 0.66], "atoms a nm² in a cycle with longer doses of Co(CO)3(NO)": {"225 °C": {"times as long": [1, 10, 100], "Co": [1.4, 2.9, 6.3], "Si": [2.7, 5.8, 13]}, "275 °C": {"times as long": [1, 10, 100], "Co": [7.7, 34, 140], "Si": [15, 68, 290]}, "300 °C": {"times as long": [1, 10, 100], "Co": [12, 50, 160], "Si": [24, 100, 320]}, "325 °C": {"times as long": [1, 10, 100], "Co": [17, 61, 150], "Si": [34, 120, 300]}}, "still_changing_in_the_last_cycle": "175 °C", "earlier_cycles_that_did_grow_where_the_last_doesn't,_if_ten_or_more": {"200 °C": 50}, "where_the_layer_swings_from_cycle_to_cycle_so_that_the_last_ones'_mean_is_given": "150 °C", "C left in broken ligands by its first dose": [0, 0, 0, 0, 0, 0, 0], "at_200_°C_where_the_cycles_give_no_growth": {"left_on_each_nm2": {"Si*": 12, "N*": 9.7, "O*": 2.9, "SiCl*": 0.25}, "most_limiting_step": "2 N* → N2*, in the dose and purge of Co(CO)3(NO). Its barrier on the bare face is 1.79 eV. Made ten times faster both ways, it raises the growth a few cycles later from 0.13 to 1.3, the most of 21 tried that pile up no residue."}}, "RPBE": {"outcomes": {"50 to 175 °C": "no growth of CoSi, with solid Si3N4 favoured", "200 °C": "self-limited growth, off the film's composition, with solid Si3N4 favoured", "225 to 600 °C": "self-limited growth, off the film's composition", "625 to 650 °C": "growth, off the film's composition; the deposit rises steeply with a longer dose of Co(CO)3(NO), to several layers"}, "°C": [100, 150, 250, 300, 350, 400], "Co in a cycle": [0.034, 0.042, 0.53, 2.5, 2.1, 2.0, 2.1], "Si in a cycle": [0.068, 0.085, 1.1, 5.0, 4.2, 4.0, 4.3], "Co from the precursor alone, with no sink for its carbon": [0.032, 0.041, 0.072, 0.13, 0.15, 0.16, 0.18], "the same if its residues can form solids": [0.032, 0.042, 0.087, 0.13, 0.15, 0.16, 0.18], "Co from the precursor alone, if its residues can form solids, and its carbon graphite, with no barrier": [0.032, 0.042, 0.087, 0.13, 0.15, 0.16, 0.18], "atoms a nm² in a cycle with longer doses of Co(CO)3(NO)": {"200 °C": {"times as long": [1, 10, 100], "Co": [0.53, 0.98, 6.8], "Si": [1.1, 2.0, 14]}, "225 °C": {"times as long": [1, 10, 100], "Co": [1.5, 3.2, 12], "Si": [3.1, 6.5, 24]}, "300 °C": {"times as long": [1, 10, 100], "Co": [2.1, 5.3, 20], "Si": [4.2, 11, 39]}, "325 °C": {"times as long": [1, 10, 100], "Co": [2.0, 5.5, 20], "Si": [3.9, 11, 41]}, "350 °C": {"times as long": [1, 10, 100], "Co": [2.0, 5.8, 22], "Si": [4.0, 12]}, "375 °C": {"times as long": [1, 10, 100], "Co": [2.0, 5.9, 22], "Si": [4.1, 12, 45]}, "400 °C": {"times as long": [1, 10, 100], "Co": [2.1, 6.1, 24], "Si": [4.3, 12, 47]}}, "still_changing_in_the_last_cycle": "50 °C", "earlier_cycles_that_did_grow_where_the_last_doesn't,_if_ten_or_more": {"175 °C": 15}, "C left in broken ligands by its first dose": [0, 0, 0, 0, 0, 0, 0], "at_175_°C_where_the_cycles_give_no_growth": {"left_on_each_nm2": {"Si*": 13, "NO*": 4.0, "N*": 0.54, "O*": 0.27}, "most_limiting_step": "NO* → N* + O*, in the dose and purge of SiH2Cl2. Its barrier on the bare face is 1.24 eV. Made ten times faster both ways, it raises the growth a few cycles later from 0.092 to 0.23, the most of 20 tried that pile up no residue."}}, "rev-vdW-DF2, if every adsorbate crowds every other": {"50 to 75 °C": "no growth of CoSi, with solid Si3N4 favoured", "100 to 125 °C": "no growth of CoSi, with solid SiO2 favoured", "150 °C": "the equations couldn't be integrated", "175 °C": "self-limited growth, off the film's composition, with solid Si3N4 favoured", "200 to 250 °C": "growth, off the film's composition, with solid Si3N4 favoured; a dose converts or removes nearly all of the main solid within reach, so the amounts may depend on that assumed depth; the deposit rises steeply with a longer dose of Co(CO)3(NO), to several layers", "275 °C": "growth, off the film's composition; a dose converts or removes nearly all of the main solid within reach, so the amounts may depend on that assumed depth; the deposit rises steeply with a longer dose of Co(CO)3(NO), to several layers", "300 to 600 °C": "unlimited growth, off the film's composition, with solid SiO2 favoured; a dose converts or removes nearly all of the main solid within reach, so the amounts may depend on that assumed depth", "625 to 650 °C": "unlimited growth, off the film's composition, with solid SiO2 favoured; a dose converts or removes nearly all of the main solid within reach, so the amounts may depend on that assumed depth; the precursor by itself deposits more if its residues can form CoN (which is unstable to its elements at 300 °C, and so stands for an impure film)"}, "rev-vdW-DF2, if a metal atom can join or leave the film with one halogen, as at a kink": {"50 to 150 °C": "no growth of CoSi, with solid Si3N4 favoured", "175 °C": "self-limited growth, off the film's composition, with solid Si3N4 favoured", "200 °C": "growth, off the film's composition, with solid SiO2 favoured; a dose converts or removes nearly all of the main solid within reach, so the amounts may depend on that assumed depth; the deposit rises steeply with a longer dose of Co(CO)3(NO), to several layers", "225 °C": "self-limited growth, off the film's composition, with solid SiO2 favoured; a dose converts or removes nearly all of the main solid within reach, so the amounts may depend on that assumed depth", "250 to 275 °C": "growth, off the film's composition, with solid SiO2 favoured; a dose converts or removes nearly all of the main solid within reach, so the amounts may depend on that assumed depth; the deposit rises steeply with a longer dose of Co(CO)3(NO), to several layers", "300 to 600 °C": "unlimited growth, off the film's composition, with solid SiO2 favoured; a dose converts or removes nearly all of the main solid within reach, so the amounts may depend on that assumed depth", "625 to 650 °C": "unlimited growth, off the film's composition, with solid SiO2 favoured; a dose converts or removes nearly all of the main solid within reach, so the amounts may depend on that assumed depth; the precursor by itself deposits more if its residues can form CoN (which is unstable to its elements at 300 °C, and so stands for an impure film)"}}, "one_simulated_cycle": {"about": "Cycle 100 of rev-vdW-DF2's simulation at 225 °C, on each nm². Only the largest amounts are given.", "doses": [{"dose": "Co(CO)3(NO)", "gases_given_off_less_taken_up": {"CO(g)": 58, "Co(CO)3(NO)(g)": -20, "NO(g)": 16, "N2(g)": 0.25, "CO2(g)": 0.2}, "left_after_its_purge": {"O*": 8.9, "N*": 3.5}, "change_in_solids": {"CoSi(s)": 21, "CoSi2(s)": -5.0, "Co2Si(s)": 1.6}}, {"dose": "SiH2Cl2", "gases_given_off_less_taken_up": {"SiH2Cl2(g)": -920, "H2(g)": 880, "SiCl2(g)": 810, "SiHCl3(g)": 78, "H2O(g)": 3.3, "NH3(g)": 3.0, "N2(g)": 0.013}, "left_after_its_purge": {"Si*": 13, "O*": 5.6, "N*": 0.45}, "change_in_solids": {"CoSi2(s)": 24, "CoSi(s)": -21, "Co2Si(s)": -1.6}}], "atoms_still_piling_up_in_each_cycle": {"O": 0.0085}}, "simulated_window_up_to_400_°C": {"rev-vdW-DF2": "none", "r²SCAN+rVV10": "none", "optB88-vdW": "none", "RPBE": "none", "agreement": "No functional has one.", "rev-vdW-DF2, if every adsorbate crowds every other": "none", "rev-vdW-DF2, if a metal atom can join or leave the film with one halogen, as at a kink": "none", "self-limited growth, without the window's other conditions": {"rev-vdW-DF2": "175 and 225 °C", "r²SCAN+rVV10": "225 °C", "optB88-vdW": "225 to 250 and 350 to 400 °C", "RPBE": "200 to 400 °C"}}}